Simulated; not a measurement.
{"material": "amorphous SiO₂/largely crystalline HfO₂ with an oxide layer of 75% In and 25% Ge", "family": "dipole layers between amorphous silica and largely crystalline hafnia", "design": {"dopant": "Ge", "codopant": "In", "share": 75}, "added_cations_1e14_per_cm2": {"Ge": 1.81, "In": 5.44}, "method": "Learned potentials made this structure. NEP89 quenched the two films, and PET-MAD relaxed them, and then, with every mass set to 25 u, melted the middle of the stack at 5000 K, held it at 3200 K for 4.5 ps, cooled it to 1400 K in 9 ps and then to 100 K, and relaxed it. r²SCAN at 500 eV (PAW, Γ point, dipole correction) then relaxed it for up to 12 steps, towards 0.12 eV/Å. Atoms tagged 0 stayed where the potentials put them, and those tagged 2 moved as one body. The undoped stacks' and crystalline oxides' values were calculated beforehand in the DFT code, with the same PAW files. A threshold shift is the vacuum step of a blank, which is the same stack with a layer of HfO₂, less this stack's.", "check_against_measurements": "This method missed its check: for six elements, differences between mean shifts were 0.32 V off, where 0.25 was allowed and predicting no change gives 0.44. That supports a large change's direction, and not its size. The other quantities are unchecked. No measured shift was compared for Ge. No measured shift was compared for In.", "limits": "There is no silicon channel, gate metal or fixed charge, and the layer was put at the interface by hand. The potentials have no explicit long-range electrostatics. PET-MAD's energies favour large dipoles more than r²SCAN's do, so it probably exaggerates differences between layers. The slab's free faces can set its gap. The melt's height is fixed by an assumed volume for each oxide, which the added thickness mostly repeats.", "note": "This is one small glass. Its step scatters from glass to glass by 0.6 to 1.2 V, depending on the layer, so only the mean of many is a prediction. A state's shares are as the DFT code divides it among the atoms, and another division would give other shares.", "zero_of_the_shifts": "The blank only adds HfO₂ to HfO₂, which should shift nothing, yet its vacuum step lies 0.26 ± 0.05 V from that of the stack with no layer, for an unknown cause. So the zero of these shifts is unsure by about that much, and those from the blank were mostly more negative than the measured ones. This layer's mean shift is negative from the blank and positive from the stack with no layer, so the calculation doesn't show which way it moves a threshold.", "threshold_shift_of_all_cells_V": {"mean": -0.143, "standard_error": 0.076, "cells": 127, "mean_from_the_stack_with_no_layer": 0.118}, "r2SCAN": {"vacuum_step_hafnia_less_silica_eV": -1.702, "slab_gap_eV": 2.628, "highest_filled_state_shares": {"Si": 0.0, "O": 0.96, "Hf": 0.01, "In": 0.04, "Ge": 0.0}, "lowest_empty_state_shares": {"Si": 0.02, "O": 0.55, "Hf": 0.04, "In": 0.36, "Ge": 0.03}, "threshold_shift_V": -0.077, "largest_force_left_eV_per_angstrom": 0.11, "dopants": {"Ge": {"effective_coordination_number": 3.95, "oxygen_bond_angstrom": 1.758, "share_of_its_oxygens_on_Si": 0.25, "share_of_its_oxygens_on_Hf": 0.38}, "In": {"effective_coordination_number": 4.35, "oxygen_bond_angstrom": 2.101, "share_of_its_oxygens_on_Si": 0.21, "share_of_its_oxygens_on_Hf": 0.58}}, "Si_O_Si_bridges": 45, "oxygens_on_one_Si": 6, "O_O_bonds": 0}, "structure_from_the_learned_potentials": {"cell_angstrom": [10.5, 10.5, 29.0], "elements": "Si O O Si O O O O O O O O O O Si O O O O Si O Si O Si O O O Si O O Si O Si Si O O O O O Si O O Si Si Si Si Si O O O O O O Si Si O O O Si Si Si Si O O O O O O Si Si O O O O O Hf O O Hf Hf O O O Hf Hf O Hf O Hf O O Hf O O O O O O O O O O Hf Hf O Hf O Hf Hf Hf O O Hf O O O O O O O O Hf O O O O O O Hf O O Hf O Hf Hf O Hf O Hf Hf Hf O O O O O In In O Ge O O O O In O O Ge O O In In In O O", "tags": "011000001100101101111111010100100110011011101011111001101100001100000110122221121212221222111222221221211121111121112211121121211222111122212122111111111111111111111", "positions_angstrom": [[5.218, 5.362, 7.951], [1.034, 5.995, 11.689], [8.649, 3.625, 9.346], [4.324, 3.213, 6.062], [1.137, 1.319, 5.878], [6.629, 0.207, 6.08], [0.399, 10.289, 8.032], [4.559, 6.758, 7.392], [0.773, 4.503, 9.369], [1.43, 1.033, 12.501], [2.836, 3.386, 5.42], [2.194, 7.564, 6.608], [0.811, 8.061, 9.889], [7.838, 1.337, 8.198], [1.937, 3.381, 9.293], [9.462, 6.102, 10.023], [4.456, 1.588, 6.191], [9.059, 9.242, 9.815], [5.033, 7.003, 11.938], [8.273, 1.239, 12.324], [5.381, 5.389, 9.524], [4.211, 9.957, 9.404], [3.04, 0.257, 10.183], [5.011, 3.965, 10.252], [0.028, 6.51, 5.46], [9.017, 10.282, 12.328], [10.154, 7.907, 7.613], [0.063, 6.967, 10.869], [5.563, 3.87, 5.186], [4.366, 4.037, 7.485], [0.522, 2.154, 13.282], [4.326, 9.26, 6.239], [7.028, 4.199, 5.888], [9.706, 4.824, 9.054], [9.713, 7.836, 11.955], [3.38, 8.829, 8.604], [7.637, 2.713, 6.096], [5.125, 9.306, 10.56], [3.852, 1.917, 11.961], [1.472, 2.885, 6.157], [1.224, 5.918, 14.317], [7.178, 8.547, 11.783], [5.565, 8.527, 11.901], [0.607, 7.782, 6.29], [1.627, 5.178, 12.945], [0.201, 0.11, 6.411], [8.693, 8.989, 11.42], [3.217, 5.235, 12.793], [9.449, 2.228, 12.878], [5.362, 4.321, 11.8], [2.102, 8.6, 13.833], [1.792, 2.91, 7.748], [9.182, 0.542, 6.099], [4.771, 5.581, 12.659], [7.614, 2.366, 9.452], [9.522, 5.233, 7.509], [6.052, 2.867, 9.638], [3.426, 3.786, 9.86], [10.381, 8.952, 8.845], [7.81, 1.194, 6.596], [5.103, 0.162, 6.632], [3.623, 8.076, 7.179], [1.53, 2.244, 10.346], [7.964, 1.553, 10.779], [5.194, 0.178, 8.24], [0.514, 9.245, 5.575], [6.644, 5.122, 7.183], [0.252, 3.848, 5.684], [9.777, 5.136, 5.922], [2.516, 1.346, 11.287], [1.159, 3.627, 13.034], [8.309, 4.967, 5.2], [7.383, 1.756, 19.354], [5.496, 8.504, 21.989], [5.497, 5.785, 21.805], [1.999, 7.04, 23.387], [1.998, 5.786, 21.805], [9.713, 1.581, 17.807], [8.836, 5.776, 19.633], [5.494, 1.784, 23.378], [5.34, 7.328, 18.483], [3.744, 0.491, 23.743], [3.805, 9.923, 19.986], [7.245, 9.622, 22.275], [0.246, 4.377, 22.292], [1.993, 3.26, 21.996], [3.944, 8.754, 18.055], [7.242, 2.932, 23.812], [8.992, 1.784, 23.381], [8.995, 3.263, 22.0], [3.933, 8.476, 16.074], [3.781, 3.449, 18.407], [5.19, 1.977, 17.918], [7.245, 8.186, 23.809], [1.989, 0.536, 21.792], [9.0, 5.791, 21.811], [8.992, 0.538, 21.792], [1.998, 8.506, 21.988], [0.03, 7.08, 19.448], [0.243, 2.931, 23.814], [5.494, 0.534, 21.791], [7.246, 4.62, 20.27], [3.745, 4.374, 22.285], [2.038, 0.802, 19.648], [0.134, 4.611, 20.099], [5.664, 5.783, 19.747], [3.747, 8.188, 23.807], [1.769, 5.987, 19.761], [7.071, 2.915, 17.654], [0.168, 3.332, 18.326], [2.124, 9.995, 17.925], [3.734, 4.907, 20.079], [5.496, 7.038, 23.388], [4.928, 9.284, 13.248], [2.536, 7.576, 18.915], [3.676, 2.041, 19.914], [7.242, 0.49, 23.748], [3.749, 5.743, 23.76], [4.776, 2.944, 14.937], [7.272, 9.879, 20.17], [0.483, 1.753, 14.882], [3.746, 9.623, 22.271], [6.905, 4.501, 16.129], [0.344, 1.919, 19.928], [7.246, 5.743, 23.765], [0.193, 9.814, 16.07], [8.996, 8.509, 21.997], [0.405, 9.846, 20.018], [9.132, 0.613, 19.586], [5.496, 3.259, 21.993], [0.254, 5.744, 23.768], [1.992, 1.784, 23.379], [8.737, 4.131, 18.275], [5.516, 0.764, 19.58], [7.22, 8.436, 18.666], [7.297, 7.144, 20.169], [0.247, 9.625, 22.273], [0.241, 0.49, 23.748], [8.998, 7.041, 23.393], [0.468, 8.632, 18.146], [7.245, 4.377, 22.29], [7.508, 1.682, 16.191], [3.743, 2.932, 23.809], [0.25, 8.187, 23.807], [5.717, 9.824, 18.13], [0.957, 7.288, 16.736], [0.36, 7.939, 14.735], [1.825, 5.429, 16.235], [0.013, 4.385, 16.495], [3.594, 9.145, 14.481], [1.938, 4.624, 18.285], [9.015, 9.461, 18.263], [3.831, 4.807, 16.506], [3.522, 0.397, 14.848], [9.253, 0.809, 15.905], [6.974, 1.214, 13.23], [2.059, 2.139, 17.764], [5.263, 4.506, 15.428], [5.603, 4.346, 18.371], [9.008, 7.18, 14.911], [5.001, 1.481, 13.581], [8.782, 5.635, 16.186], [1.901, 0.769, 16.124], [8.26, 6.79, 17.893], [5.411, 5.693, 14.142]]}, "structure_after_r2SCAN": {"cell_angstrom": [10.5, 10.5, 29.0], "elements": "Si O O Si O O O O O O O O O O Si O O O O Si O Si O Si O O O Si O O Si O Si Si O O O O O Si O O Si Si Si Si Si O O O O O O Si Si O O O Si Si Si Si O O O O O O Si Si O O O O O Hf O O Hf Hf O O O Hf Hf O Hf O Hf O O Hf O O O O O O O O O O Hf Hf O Hf O Hf Hf Hf O O Hf O O O O O O O O Hf O O O O O O Hf O O Hf O Hf Hf O Hf O Hf Hf Hf O O O O O In In O Ge O O O O In O O Ge O O In In In O O", "tags": "011000001100101101111111010100100110011011101011111001101100001100000110122221121212221222111222221221211121111121112211121121211222111122212122111111111111111111111", "positions_angstrom": [[5.218, 5.362, 7.951], [1.255, 6.059, 11.562], [8.62, 3.672, 9.338], [4.324, 3.213, 6.062], [1.137, 1.319, 5.878], [6.629, 0.207, 6.08], [0.399, 10.289, 8.032], [4.559, 6.758, 7.392], [0.762, 4.447, 9.397], [1.622, 1.086, 12.523], [2.836, 3.386, 5.42], [2.194, 7.564, 6.608], [0.879, 8.091, 9.831], [7.838, 1.337, 8.198], [1.96, 3.369, 9.287], [9.541, 6.121, 10.033], [4.456, 1.588, 6.191], [9.097, 9.236, 9.829], [5.112, 7.025, 11.805], [8.445, 1.264, 12.292], [5.415, 5.351, 9.517], [4.278, 9.913, 9.396], [3.164, 0.165, 10.288], [5.034, 3.927, 10.248], [0.028, 6.51, 5.46], [9.134, 10.282, 12.325], [10.154, 7.907, 7.613], [0.186, 6.985, 10.818], [5.563, 3.87, 5.186], [4.366, 4.037, 7.485], [0.717, 2.249, 13.231], [4.326, 9.26, 6.239], [7.028, 4.199, 5.888], [9.717, 4.831, 9.055], [9.894, 7.856, 11.948], [3.38, 8.829, 8.604], [7.637, 2.713, 6.096], [5.321, 9.269, 10.438], [3.997, 2.028, 11.848], [1.472, 2.885, 6.157], [1.373, 6.023, 14.196], [7.329, 8.468, 11.768], [5.719, 8.518, 11.801], [0.607, 7.782, 6.29], [1.798, 5.259, 12.847], [0.201, 0.11, 6.411], [8.818, 8.974, 11.438], [3.396, 5.279, 12.821], [9.639, 2.225, 12.854], [5.475, 4.318, 11.768], [2.404, 8.669, 13.69], [1.792, 2.91, 7.748], [9.182, 0.542, 6.099], [4.939, 5.627, 12.579], [7.645, 2.369, 9.448], [9.522, 5.233, 7.509], [6.072, 2.813, 9.652], [3.435, 3.824, 9.859], [10.381, 8.952, 8.845], [7.81, 1.194, 6.596], [5.103, 0.162, 6.632], [3.623, 8.076, 7.179], [1.632, 2.165, 10.294], [8.118, 1.578, 10.754], [5.194, 0.178, 8.24], [0.514, 9.245, 5.575], [6.644, 5.122, 7.183], [0.252, 3.848, 5.684], [9.777, 5.136, 5.922], [2.656, 1.351, 11.266], [1.297, 3.72, 12.881], [8.309, 4.967, 5.2], [7.824, 1.934, 19.186], [5.944, 8.702, 21.812], [5.946, 5.983, 21.628], [2.448, 7.237, 23.21], [2.447, 5.984, 21.628], [10.179, 1.73, 17.664], [9.271, 5.96, 19.456], [5.942, 1.982, 23.201], [5.746, 7.528, 18.351], [4.193, 0.689, 23.566], [4.237, 10.111, 19.817], [7.694, 9.82, 22.098], [0.695, 4.575, 22.116], [2.442, 3.457, 21.819], [4.36, 8.945, 17.898], [7.691, 3.129, 23.636], [9.441, 1.982, 23.204], [9.444, 3.46, 21.823], [4.281, 8.604, 15.931], [4.205, 3.648, 18.251], [5.618, 2.17, 17.775], [7.694, 8.384, 23.632], [2.438, 0.733, 21.615], [9.448, 5.988, 21.634], [9.441, 0.735, 21.615], [2.446, 8.704, 21.812], [0.45, 7.25, 19.256], [0.692, 3.128, 23.637], [5.943, 0.731, 21.614], [7.682, 4.801, 20.09], [4.194, 4.572, 22.108], [2.47, 1.001, 19.49], [0.572, 4.799, 19.929], [6.103, 5.969, 19.572], [4.196, 8.385, 23.631], [2.196, 6.177, 19.589], [7.488, 3.098, 17.497], [0.598, 3.512, 18.163], [2.548, 10.199, 17.754], [4.17, 5.105, 19.904], [5.945, 7.236, 23.211], [5.162, 9.332, 13.123], [2.928, 7.786, 18.751], [4.103, 2.235, 19.76], [7.691, 0.687, 23.571], [4.198, 5.94, 23.583], [5.091, 3.082, 14.84], [7.706, 10.062, 19.994], [0.769, 1.952, 14.846], [4.195, 9.82, 22.094], [7.298, 4.631, 15.931], [0.778, 2.109, 19.792], [7.695, 5.941, 23.588], [0.588, 9.946, 15.925], [9.445, 8.706, 21.82], [0.841, 10.028, 19.841], [9.565, 0.79, 19.423], [5.945, 3.456, 21.817], [0.702, 5.941, 23.591], [2.441, 1.982, 23.203], [9.161, 4.293, 18.107], [5.952, 0.949, 19.406], [7.633, 8.614, 18.496], [7.74, 7.337, 20.006], [0.696, 9.822, 22.096], [0.69, 0.687, 23.572], [9.447, 7.239, 23.216], [0.901, 8.808, 17.97], [7.694, 4.574, 22.113], [7.91, 1.838, 16.067], [4.192, 3.13, 23.632], [0.699, 8.385, 23.63], [6.134, 10.015, 17.955], [1.359, 7.465, 16.559], [0.641, 8.098, 14.572], [2.226, 5.623, 16.061], [0.423, 4.575, 16.367], [3.871, 9.248, 14.355], [2.362, 4.822, 18.12], [9.43, 9.646, 18.077], [4.224, 4.996, 16.367], [3.8, 0.508, 14.695], [9.607, 0.881, 15.841], [7.146, 1.291, 13.191], [2.479, 2.338, 17.615], [5.634, 4.64, 15.287], [6.027, 4.55, 18.186], [9.279, 7.41, 14.843], [5.195, 1.641, 13.451], [9.168, 5.782, 16.018], [2.239, 0.96, 15.997], [8.641, 6.936, 17.73], [5.696, 5.814, 13.996]]}, "run_times": ["melt and quench of 2 cells with the learned potential PET-MAD, 64 runs (165 atoms): 2,403 to 6,592 s each on 4 vCPUs (AMD EPYC, Intel Xeon).", "r²SCAN relaxation, 128 runs (165 atoms): 144 to 1,420 s each on 16 vCPUs (AMD EPYC, Intel Xeon).", "HSE06 single point, 4 runs (165 atoms): 436 to 690 s each on 16 vCPUs (AMD EPYC, Intel Xeon)."]}